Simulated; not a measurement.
{"subject": "A step of wet etching: the Ga–N bond of [Ga(OH)₃–NH₂]⁻, attacked in water by HF with H₃O⁺, with 3 further water molecules", "context": "The cluster is a free molecule that stands for one site of GaN in an alkali, with no lattice to hold it. A metal starts with at most four neighbours here, fewer than it has in many solids, and so may react far more easily than its film. Its levels include its uptake of water, which is taken to be fast, so they aren't like for like with a nonmetal's. It can take up only the case's own few waters, which it shares with any second metal, so it may still have too few. The etchant is met in acidified HF. Clusters and etchants are crossed systematically, so this needn't be a workable etch, and one step's rate isn't a film's etch rate.", "cluster_smiles": "[OH][Ga-:1]([OH])([OH])[NH2:2]", "etchant_smiles": "[FH:3].[OH3+]", "numbered_atoms": "1 is the centre, 2 leaves it, and 3 or an atom like it attacks. Protons on N, O, S and halogens are free to move, so the names are of the starting forms.", "total_charge": 0, "method": {"search": "A learned potential (OrbMol-v2), with a correction for the solvent that we fitted to DFT, searched at random for the complexes, intermediates and saddles, with protons passing directly or by way of the other molecules. It kept only paths on which the named etchant breaks the named bond, though a water may bind the centre too, and which leave the cluster's other bonds whole. So an attack by another of the molecules, on another bond or on a capping group may be faster. Most of that search ran on a quicker network that we taught to copy the potential, which then refined the lowest. A second search tried more of the waters on each metal, and other ways of sharing them and their protons, at the minima and saddles of the likelier paths, and a third did so again at those that then seemed to decide the barrier. DFT converged those that seemed clearly lower, and ωB97M-V chose among them. B3LYP-D4 binds each of a metal's ligands about 10 kJ/mol more weakly than ωB97M-V. That, and its liking for H₃O⁺, were then allowed for in choosing those forms, the paths and the side wells. All structures are closed shells, so no path by way of radicals, or of the solid's own electrons and holes, was searched.", "structures_and_vibrations": "B3LYP-D4 in PySCF, in a C-PCM continuum of water with SMD's radii (but at least 2 Å for metals), then converged the lowest candidates, followed each saddle downhill to both its ends by relaxations in short steps, and gave the vibrations, by differences of its forces. Its basis is def2-SVP on H to F, and def2-TZVP on heavier atoms without the main groups' f functions, with diffuse functions on N, chalcogens and halogens. Every structure, vibration and energy here is from DFT or beyond. ", "energies": "Final energies are single points by PySCF, in the def2-TZVPD basis with density fitting, in SMD's continuum of water at 25 °C, with SMD18's radii for Br and I and at least 2 Å for each metal. Elements past Kr have def2's scalar-relativistic core potentials, and there is no other relativity, no spin–orbit coupling and no counterpoise correction. The second continuum is C-PCM, with 1.2 times the van der Waals radii (1.32 Å for H, and at least 2.4 Å for metals) and no surface tensions. The values in a vacuum are on the same structures. There most ions with two or more negative charges don't bind their last electrons, which only the basis holds in. CCSD(T) is a composite estimate of its basis limit in a vacuum, with ωB97M-V's solvation energy added: Hartree–Fock in quadruple zeta, MP2's correlation extrapolated from triple and quadruple zeta (both by PySCF), and Psi4's DLPNO-CCSD(T) less its local MP2 in triple zeta, with its normal cut-offs, but for a tight one on pairs and looser ones on triples. The bases are jun-cc-pV(n+d)Z for H, B to F and Al to Cl, cc-pwCVnZ for the d block, and aug-cc-pwCVnZ less its highest diffuse shell for the heavier p block, with core potentials from Cu on. The d block's outer cores and the heavier p block's d shells are correlated, and other cores are frozen. On 14 small reactions of ours, the local approximation was 0.014 eV (0.6% of their mean size) from canonical CCSD(T) on average, and at most 0.04 eV (3%), and bound every complex a little too weakly.", "charges_and_bond_orders": "Charges, Wiberg's bond orders (both in intrinsic atomic orbitals) and frontier levels are ωB97M-V's in SMD. Atoms are numbered by their lines in that point's own structure, and angles are in degrees.", "free_energies": "A free energy adds to each method's energy the zero-point and thermal terms of a rigid rotor and harmonic oscillator, with Grimme's free-rotor entropy for soft modes, at 1 mol/L. Each state is the lowest arrangement that was found for it, with no symmetry number or entropy of conformers, so values are for one bond. Changes of conformer and of hydrogen bonds, the moves of protons away from an intermediate's centre or within the reactants' and products' complexes, and a metal's uptake of water are all taken to be fast.", "barriers_and_rates": "The barrier is the largest rise in free energy along the path, from the separate reactants, their complex, or any intermediate that is reached before that rise's top. B3LYP-D4, with estimated thermal terms, judges which minima off the path are so reached. But where such a minimum seemed deep enough to raise the barrier, and its way in lay within about 30 kJ/mol of that top, ωB97M-V at 25 °C settles it for all methods. Every method's barrier is along the path that is lowest by ωB97M-V, which needn't be its own lowest. Rates are Eyring's, with no tunnelling or recrossing. The continuum is that of pure water at 25 °C at every temperature, which is a rough stand-in for a hot or concentrated bath, and its own entropy is counted in the energy. Bringing molecules together costs a gas's entropy here, so a barrier from the separate reactants probably grows too fast with temperature, by roughly 15 kJ/mol in 100 K, and these rates give no reliable activation energy."}, "known_errors": "These calculations missed their check against measurements, in every method. On 31 measured rates of molecules in water, ωB97M-V's barriers are 13 kJ/mol (17%) off on average, which is over a hundredfold in rate. It orders 49 of 53 clearly different pairs of molecules' rates rightly, but its differences are about as far off as the measured ones are large. Against 19 etch rates of Si, Ge and their compounds, each taken as one site's barrier, it's 27 kJ/mol (30%) off, and orders only 16 of 21 clear pairs rightly, so it doesn't predict selectivities. Its 22 activation energies are 30 kJ/mol (51%) too low on average. No molecule tested an oxidation, fluoride's attack on Si, or any bond of Si or Ge but Si–O, and nothing tested HfO₂, ZrO₂, a low-k film or any III–V compound but AlN. For metals, ωB97M-V's barriers are 15 kJ/mol (29%) too low on average for eight exchanges on dissolved Al and Ga. Against nine etch rates of metals' oxides they are 44 (54%) too low, and order only 8 of 14 clear pairs rightly. In our own tests, three new searches in place of the one, with an earlier and less thorough way of following them up, moved 102 barriers by 4 kJ/mol (6%) on average, 13 of them by over 10, and by at most 26. Converging and vibrating the structures again in a triple-zeta basis on every atom moved 21 smaller cases' barriers by 1.2 kJ/mol (1.4%) on average, and by at most 4. The forces leave out the grid's response. Adding it, on a finer grid, moved 34 structures' free energies by 0.3 kJ/mol on average (0.4% of a typical barrier), and by at most 3.", "separate_reactants": {"about": "The zero of every level is the cluster alone at 1 mol/L, and the etchant together with its waters at 1 mol/L, each in the continuum. That leaves out the coming together of HF and H₃O⁺ from a dilute bath, whose free energy is +21 kJ/mol by ωB97M-V at 1 mol/L, from three waters round each. Its metal has taken up no more water there, so the other levels include any that it then binds.", "cluster": {"centre": "Ga2", "centre's_charge": 1.28, "centre's_neighbours": [{"atoms": "Ga2–N1", "group": "NH₂, which leaves", "length_ang": 1.895, "bond_order": 0.75, "charge": -1.07, "hydrogen_bonds_accepted": 0}, {"atoms": "Ga2–O3", "group": "OH", "length_ang": 1.881, "bond_order": 0.62, "charge": -0.98, "hydrogen_bonds_accepted": 0, "angle_from_the_leaving_atom": 112}, {"atoms": "Ga2–O4", "group": "OH", "length_ang": 1.887, "bond_order": 0.61, "charge": -0.98, "hydrogen_bonds_accepted": 0, "angle_from_the_leaving_atom": 119}, {"atoms": "Ga2–O5", "group": "OH", "length_ang": 1.885, "bond_order": 0.62, "charge": -0.98, "hydrogen_bonds_accepted": 0, "angle_from_the_leaving_atom": 106}], "highest_filled_eV": -9.081, "lowest_empty_eV": 0.634}, "etchant_with_its_waters": {"molecules": "HF + H₃O⁺ + 3 H₂O", "highest_filled_eV": -12.274, "imaginary_modes_counted_as_real_per_cm": ["30i"]}}, "mechanism": "binding first: the metal takes a new group, beside its waters or in place of one, and the bond breaks afterwards", "lowest_path_found": [{"point": "the reactants' complex", "molecules": "GaH₇NO₃⁺ + F⁻ + 4 H₂O", "free_energy_at_25_C_kJ_per_mol": {"ωB97M-V": -118.9, "PBE0-D3(BJ)": -123.8, "r²SCAN-D4": -122.5, "LC-ωPBE-D3(BJ)": -119.7, "ωB97M-V in C-PCM": -140.9}, "energy_without_thermal_terms_by_ωB97M-V_kJ_per_mol": -196.9, "centre": "Ga2", "centre's_charge": 1.41, "centre's_neighbours": [{"atoms": "Ga2–N5", "group": "NH₃, which leaves", "length_ang": 1.983, "bond_order": 0.49, "charge": -0.8, "hydrogen_bonds_accepted": 0}, {"atoms": "Ga2–O1", "group": "OH", "length_ang": 1.845, "bond_order": 0.67, "charge": -0.88, "hydrogen_bonds_accepted": 1, "angle_from_the_leaving_atom": 111}, {"atoms": "Ga2–O3", "group": "OH", "length_ang": 1.831, "bond_order": 0.73, "charge": -0.93, "hydrogen_bonds_accepted": 0, "angle_from_the_leaving_atom": 105}, {"atoms": "Ga2–O4", "group": "OH₂", "length_ang": 1.901, "bond_order": 0.52, "charge": -0.76, "hydrogen_bonds_accepted": 0, "angle_from_the_leaving_atom": 105}]}, {"point": "saddle 1", "what": "Between the two ends of its descents, Ga2–F6 forms.", "unstable_mode_per_cm": "86i", "that_mode_mostly_changes": ["Ga2–F6"], "free_energy_at_25_C_kJ_per_mol": {"ωB97M-V": -108.6, "PBE0-D3(BJ)": -104.7, "r²SCAN-D4": -112.3, "LC-ωPBE-D3(BJ)": -105.5, "ωB97M-V in C-PCM": -124.4}, "energy_without_thermal_terms_by_ωB97M-V_kJ_per_mol": -189.1, "centre": "Ga2", "centre's_charge": 1.35, "centre's_neighbours": [{"atoms": "Ga2–N5", "group": "NH₃, which leaves", "length_ang": 2.016, "bond_order": 0.46, "charge": -0.78, "hydrogen_bonds_accepted": 0}, {"atoms": "Ga2–O1", "group": "OH", "length_ang": 1.824, "bond_order": 0.74, "charge": -0.94, "hydrogen_bonds_accepted": 0, "angle_from_the_leaving_atom": 102}, {"atoms": "Ga2–O3", "group": "OH₂", "length_ang": 1.949, "bond_order": 0.45, "charge": -0.72, "hydrogen_bonds_accepted": 0, "angle_from_the_leaving_atom": 96}, {"atoms": "Ga2–O4", "group": "OH", "length_ang": 1.83, "bond_order": 0.71, "charge": -0.93, "hydrogen_bonds_accepted": 0, "angle_from_the_leaving_atom": 101}, {"atoms": "Ga2–F6", "group": "F", "length_ang": 2.696, "bond_order": 0.12, "charge": -0.64, "hydrogen_bonds_accepted": 3, "angle_from_the_leaving_atom": 172}]}, {"point": "intermediate 1", "what": "an intermediate with the bond whole, and a new group other than water on the metal", "molecules": "GaH₅NO₂F + 5 H₂O", "free_energy_at_25_C_kJ_per_mol": {"ωB97M-V": -140.0, "PBE0-D3(BJ)": -141.1, "r²SCAN-D4": -138.7, "LC-ωPBE-D3(BJ)": -137.3, "ωB97M-V in C-PCM": -163.7}, "energy_without_thermal_terms_by_ωB97M-V_kJ_per_mol": -222.1, "centre": "Ga2", "centre's_charge": 1.44, "centre's_neighbours": [{"atoms": "Ga2–N5", "group": "NH₃, which leaves", "length_ang": 1.978, "bond_order": 0.5, "charge": -0.79, "hydrogen_bonds_accepted": 0}, {"atoms": "Ga2–O1", "group": "OH", "length_ang": 1.838, "bond_order": 0.68, "charge": -0.89, "hydrogen_bonds_accepted": 1, "angle_from_the_leaving_atom": 106}, {"atoms": "Ga2–O4", "group": "OH", "length_ang": 1.852, "bond_order": 0.63, "charge": -0.86, "hydrogen_bonds_accepted": 2, "angle_from_the_leaving_atom": 110}, {"atoms": "Ga2–F6", "group": "F", "length_ang": 1.826, "bond_order": 0.58, "charge": -0.64, "hydrogen_bonds_accepted": 0, "angle_from_the_leaving_atom": 105}]}, {"point": "saddle 2", "what": "Between the two ends of its descents, Ga2–N5 breaks.", "unstable_mode_per_cm": "144i", "that_mode_mostly_changes": ["Ga2–N5"], "free_energy_at_25_C_kJ_per_mol": {"ωB97M-V": -105.0, "PBE0-D3(BJ)": -101.6, "r²SCAN-D4": -104.9, "LC-ωPBE-D3(BJ)": -99.1, "ωB97M-V in C-PCM": -131.8}, "energy_without_thermal_terms_by_ωB97M-V_kJ_per_mol": -178.0, "centre": "Ga2", "centre's_charge": 1.4, "centre's_neighbours": [{"atoms": "Ga2–N5", "group": "NH₃, which leaves", "length_ang": 2.95, "bond_order": 0.11, "charge": -0.83, "hydrogen_bonds_accepted": 1}, {"atoms": "Ga2–O1", "group": "OH", "length_ang": 1.842, "bond_order": 0.66, "charge": -0.89, "hydrogen_bonds_accepted": 1, "angle_from_the_leaving_atom": 71}, {"atoms": "Ga2–O3", "group": "OH", "length_ang": 1.844, "bond_order": 0.66, "charge": -0.88, "hydrogen_bonds_accepted": 1, "angle_from_the_leaving_atom": 80}, {"atoms": "Ga2–O4", "group": "OH₂", "length_ang": 1.925, "bond_order": 0.47, "charge": -0.73, "hydrogen_bonds_accepted": 0, "angle_from_the_leaving_atom": 79}, {"atoms": "Ga2–F6", "group": "F", "length_ang": 1.837, "bond_order": 0.55, "charge": -0.65, "hydrogen_bonds_accepted": 0, "angle_from_the_leaving_atom": 173}]}, {"point": "the products' complex", "molecules": "GaH₃O₃F⁻ + NH₄⁺ + 4 H₂O", "free_energy_at_25_C_kJ_per_mol": {"ωB97M-V": -143.2, "PBE0-D3(BJ)": -144.5, "r²SCAN-D4": -145.1, "LC-ωPBE-D3(BJ)": -140.2, "ωB97M-V in C-PCM": -172.2}, "energy_without_thermal_terms_by_ωB97M-V_kJ_per_mol": -226.7, "centre": "Ga2", "centre's_charge": 1.41, "centre's_neighbours": [{"atoms": "Ga2–N5", "group": "NH₄, which leaves", "length_ang": 3.762, "bond_order": 0, "charge": -0.62, "hydrogen_bonds_accepted": 0}, {"atoms": "Ga2–O1", "group": "OH", "length_ang": 1.852, "bond_order": 0.64, "charge": -0.9, "hydrogen_bonds_accepted": 1}, {"atoms": "Ga2–O3", "group": "OH", "length_ang": 1.867, "bond_order": 0.59, "charge": -0.86, "hydrogen_bonds_accepted": 2}, {"atoms": "Ga2–O4", "group": "OH", "length_ang": 1.855, "bond_order": 0.64, "charge": -0.89, "hydrogen_bonds_accepted": 1}, {"atoms": "Ga2–F6", "group": "F", "length_ang": 1.836, "bond_order": 0.56, "charge": -0.65, "hydrogen_bonds_accepted": 0}]}], "barrier": {"at_25_C_kJ_per_mol": {"ωB97M-V": 35.0, "PBE0-D3(BJ)": 39.5, "r²SCAN-D4": 33.8, "LC-ωPBE-D3(BJ)": 38.2, "ωB97M-V in C-PCM": 31.9}, "range_over_the_methods_kJ_per_mol": 7.6, "that_range_as_percent_of_ωB97M-V's_barrier": 22, "by_ωB97M-V_it_runs": "from intermediate 1 to saddle 2", "its_parts_by_ωB97M-V_kJ_per_mol": {"energy_in_a_vacuum": 11.2, "the_continuum": 33.0, "zero_point_energy": -8.1, "thermal_enthalpy": 0.2, "minus_T_times_entropy": -1.2}, "the_same_rise_by_the_structures'_B3LYP-D4_kJ_per_mol": 40.5}, "rates": [{"celsius": 25, "barrier_by_ωB97M-V_kJ_per_mol": 35.0, "log10_of_the_rate_per_second_with_1_mol_per_L_of_etchant_with_its_parts_together": {"ωB97M-V": 6.7, "PBE0-D3(BJ)": 5.9, "r²SCAN-D4": 6.9, "LC-ωPBE-D3(BJ)": 6.1, "ωB97M-V in C-PCM": 7.2}}, {"celsius": 80, "barrier_by_ωB97M-V_kJ_per_mol": 34.9, "log10_of_the_rate_per_second_with_1_mol_per_L_of_etchant_with_its_parts_together": {"ωB97M-V": 7.7, "PBE0-D3(BJ)": 7.0, "r²SCAN-D4": 7.9, "LC-ωPBE-D3(BJ)": 7.2, "ωB97M-V in C-PCM": 8.2}}], "net_reaction": {"about": "That bond's reaction with the neutral reagent, between separate molecules in the continuum with no explicit water, each at 1 mol/L but for water, which is pure. Against eight measured equilibria, ωB97M-V's net reactions are 28 kJ/mol (109%) too favourable for the four in which HF replaces a borate's OH, and 6 (47%) off on average for the rest. Against the NBS tables (Wagman et al., J. Phys. Chem. Ref. Data 11, Suppl. 2, 1982), ωB97M-V in SMD hydrates a lone HF 14 kJ/mol (43%) too weakly, and a water 4 kJ/mol (16%) too strongly, which by itself makes the side with HF too high.", "smiles": "F + [NH2][Ga-]([OH])([OH])[OH] >> N + [OH][Ga-]([OH])([OH])[F]", "free_energy_at_25_C_kJ_per_mol": {"ωB97M-V": -102.2, "PBE0-D3(BJ)": -100.5, "r²SCAN-D4": -105.8, "LC-ωPBE-D3(BJ)": -103.4, "CCSD(T)": -97.7, "ωB97M-V in C-PCM": -107.1}, "energy_without_thermal_terms_by_ωB97M-V_kJ_per_mol": -101.3}, "starts_in_the_search": 10500, "series": ["[M(OH)₃–NH₂]⁻, in which what changes is the element M", "[Ga(OH)₃–NH₂]⁻ with each etchant"], "structures_ang": {"the separate cluster": ["N -1.449 0.869 -0.218", "Ga 0.121 -0.171 -0.019", "O 0.009 -1.823 -0.913", "O 1.743 0.442 -0.763", "O 0.337 -0.415 1.838", "H -1.610 1.182 -1.177", "H -1.454 1.707 0.367", "H -0.821 -2.273 -0.698", "H 1.946 1.335 -0.451", "H 1.178 -0.852 2.033"], "the reactants' complex": ["O 0.517 -0.768 -2.338", "Ga 1.297 -1.222 -0.729", "O 2.737 -2.354 -0.721", "O 1.713 0.440 0.094", "N -0.026 -2.068 0.482", "F 1.530 0.504 2.466", "O -0.004 2.411 -0.399", "O -1.640 0.735 -1.862", "O -2.207 -0.199 0.715", "O -0.769 1.687 2.189", "H 0.433 -1.530 -2.932", "H 3.444 -2.050 -1.310", "H 1.665 0.444 1.190", "H -0.359 -2.966 0.115", "H -0.854 -1.447 0.612", "H -2.131 0.155 -0.198", "H 1.114 1.197 -0.189", "H -0.663 1.953 -0.969", "H -0.373 2.341 0.510", "H -2.178 0.919 -2.646", "H -0.896 0.140 -2.155", "H -1.781 0.483 1.282", "H 0.376 -2.250 1.408", "H 0.101 1.255 2.419", "H -1.045 2.191 2.968"], "saddle 1": ["O 1.892 -0.419 -1.584", "Ga 0.416 0.545 -1.118", "O 0.663 1.295 0.663", "O -1.324 0.192 -1.565", "N 0.716 2.277 -2.105", "F -0.293 -1.592 0.365", "O -1.655 1.855 1.689", "O 1.421 -0.759 2.115", "O 1.186 -3.166 -1.070", "O -2.334 -0.756 1.753", "H 1.751 -1.382 -1.484", "H 1.064 0.612 1.287", "H -1.583 -0.606 -1.079", "H 0.595 2.164 -3.117", "H 1.663 2.641 -1.954", "H -1.586 -1.124 1.207", "H -0.216 1.578 1.092", "H 0.535 -2.663 -0.510", "H -1.622 2.196 2.596", "H 2.311 -1.083 1.909", "H 0.808 -1.245 1.497", "H 0.062 3.008 -1.804", "H 0.666 -3.528 -1.802", "H -1.995 0.921 1.766", "H -3.139 -0.960 1.255"], "intermediate 1": ["O -1.899 -0.042 1.063", "Ga -1.721 -0.329 -0.744", "O 0.940 2.395 -0.213", "O -0.318 -1.460 -1.169", "N -1.423 1.454 -1.547", "F -3.256 -0.958 -1.508", "O 0.390 -2.943 1.006", "O 0.366 1.115 2.096", "O 2.223 -0.896 1.546", "O 2.058 -0.023 -1.127", "H -2.067 -0.867 1.543", "H -0.370 -2.928 1.607", "H -0.472 -1.950 -1.991", "H -2.225 2.077 -1.400", "H -1.270 1.390 -2.559", "H 1.309 3.283 -0.104", "H 2.309 -0.592 0.613", "H -0.587 1.910 -1.128", "H 0.082 -2.461 0.196", "H 0.763 2.045 0.703", "H -0.470 0.695 1.774", "H 1.616 -1.667 1.473", "H 1.043 0.402 2.004", "H 1.757 0.886 -0.909", "H 1.222 -0.538 -1.224"], "saddle 2": ["O -0.616 0.580 -2.182", "Ga 0.637 1.010 -0.902", "O 0.403 2.475 0.194", "O 1.208 -0.492 0.157", "N -1.874 0.263 0.453", "F 2.164 1.302 -1.882", "O 0.655 -2.790 -0.927", "O -0.011 2.148 2.817", "O -0.030 -1.776 -3.331", "O 0.568 -0.479 2.677", "H -1.416 0.413 -1.650", "H 1.103 3.129 0.049", "H -2.841 0.561 0.307", "H -1.904 -0.745 0.622", "H -1.570 0.693 1.328", "H -0.936 2.369 3.003", "H 0.404 -2.524 -1.853", "H 1.441 -3.349 -1.020", "H 0.958 -0.499 1.141", "H 0.334 0.475 2.838", "H 0.112 2.318 1.841", "H -0.841 -2.134 -3.724", "H -0.286 -0.884 -2.962", "H 1.002 -1.406 -0.235", "H 1.337 -0.656 3.240"], "the products' complex": ["O 0.274 1.104 -1.946", "Ga -0.958 1.728 -0.712", "O -1.923 0.293 -0.009", "O 0.041 2.666 0.537", "N 2.064 -0.508 -0.563", "F -2.167 2.870 -1.491", "O 1.646 0.973 1.839", "O 0.403 -2.725 0.146", "O -0.477 -0.875 2.034", "O -1.635 -1.904 -1.578", "H -0.152 0.581 -2.642", "H -1.046 -0.439 1.353", "H -0.522 3.162 1.150", "H 2.172 -0.006 0.340", "H 1.447 0.080 -1.181", "H 2.976 -0.665 -1.000", "H 2.193 1.414 2.504", "H 1.087 1.683 1.413", "H -2.828 0.539 0.237", "H -0.310 -2.564 -0.516", "H 1.582 -1.416 -0.378", "H 0.293 -0.273 2.115", "H 0.111 -2.181 0.917", "H -1.826 -1.100 -1.027", "H -2.443 -2.436 -1.541"]}, "run_times": ["search by a learned potential (OrbMol-v2) plus a model of solvation (25 atoms): 556 s on 32 vCPUs (AMD EPYC).", "convergence of saddles, with the descents to their ends, by B3LYP-D4 in C-PCM water, in PySCF, 2 runs (25 atoms): 434 to 542 s each on 8 vCPUs (AMD EPYC, Intel Xeon).", "relaxation of the lowest candidates by B3LYP-D4 in C-PCM water, in PySCF, 4 runs (25 atoms): 182 to 355 s each on 8 vCPUs (AMD EPYC).", "search by a learned potential (OrbMol-v2) plus a model of solvation, 4 runs (15 to 25 atoms): 225 to 1,105 s each on 16 vCPUs (AMD EPYC, Intel Xeon).", "vibrations by B3LYP-D4 in C-PCM water, in PySCF, 5 runs (25 atoms): 507 to 831 s each on 16 vCPUs (AMD EPYC).", "def2-TZVPD single points in PySCF, in four functionals in SMD water, and in ωB97M-V also in C-PCM and a vacuum, 11 runs (2 to 25 atoms): 11 to 1,012 s each on 4 vCPUs (AMD EPYC, Intel Xeon).", "search by a learned potential (OrbMol-v2) plus a model of solvation, 4 runs (2 to 10 atoms): 11 to 221 s each on 4 vCPUs (AMD EPYC).", "relaxation of the lowest candidates by B3LYP-D4 in C-PCM water, in PySCF, 9 runs (2 to 15 atoms): 12 to 165 s each on 4 vCPUs (AMD EPYC, Intel Xeon).", "vibrations by B3LYP-D4 in C-PCM water, in PySCF, 5 runs (2 to 15 atoms): 7 to 311 s each on 4 vCPUs (AMD EPYC)."]}